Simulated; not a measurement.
{"formula": "ScZnIn", "space_group": "Imm2", "property": "electric field gradients and quadrupole couplings", "method": {"name": "r²SCAN", "program": "dft", "known_error": "In our tests on 74 crystals, none a known magnet or with a U, 83 quadrupole couplings lay typically 10% from the measured ones, but small ones can be far off, and in four salts with nearly degenerate d orbitals Fe's Mössbauer splittings were mostly 1.6 to 3 times too large."}, "notes": ["The gradients are for atoms at rest. Vzz is the tensor's principal value of largest size. A coupling is the size of eQVzz/h, for the isotope's tabulated quadrupole moment Q (Stone, IAEA, INDC(NDS)-0833, 2021). A site's number counts its element's sites in the structure's order.", "Spin–orbit coupling is left out, which can move the gradients at and beside In. In our tests it moved some heavy elements' by next to nothing, and Bi's in Bi₂Se₃ by over half.", "The gradients are those of the magnetic state, whose order, uneven filling of the orbitals or slight distortion can give a site a gradient or an asymmetry that the structure's symmetry forbids. Where it makes a site's atoms differ, the largest is given. An NQR line leaves out the hyperfine field of that order, which would split it."], "caution": "Some of these results are doubtful; see the notes after them.", "values": {"sites": {"Sc1": {"Vzz_1e21_V_per_m2": -2.68, "asymmetry": 0.98, "isotope": "45Sc", "quadrupole_coupling_size_MHz": 14.2, "highest_NQR_line_MHz": 2.74}, "Sc2": {"Vzz_1e21_V_per_m2": -2.18, "asymmetry": 0.96, "isotope": "45Sc", "quadrupole_coupling_size_MHz": 11.6, "highest_NQR_line_MHz": 2.24}, "Zn": {"Vzz_1e21_V_per_m2": 2.22, "asymmetry": 0.12, "isotope": "67Zn", "quadrupole_coupling_size_MHz": 6.54, "highest_NQR_line_MHz": 1.96}, "In": {"Vzz_1e21_V_per_m2": 11.7, "asymmetry": 0.05, "Vzz_axis": "along b", "isotope": "115In", "quadrupole_coupling_size_MHz": 219, "highest_NQR_line_MHz": 36.5}}}, "structure": {"cell": {"a": 4.531, "b": 6.728, "c": 7.889}, "sites": [["Sc", "2a", 0, 0, 0], ["Sc", "2b", 0, 0.5, 0.0076], ["Zn", "4d", 0, 0.2048, 0.6718], ["In", "4d", 0, 0.2343, 0.3361]], "relaxed_in": "r²SCAN", "starting_structure": "a calculated one from the Open Quantum Materials Database"}, "ground_state": {"method": "r²SCAN", "program": "dft", "energy_above_hull_meV_per_atom": 42, "magnetic_order": "ferromagnetic", "kind_of_order_is_decided_in_this_method": false}, "notes_on_the_results": {"notes": ["Among the atoms of In, Vzz lies along 2 different directions.", "By Löwdin's projections, In's p orbital along the axis of Vzz holds 0.84 electrons, and the two across it 1.11 each on average. These counts move charge from anions to cations, so they compare only between sites with like neighbours, and to about 0.03 electron. In our tests such counts followed large changes of a gradient, but not always those of about 10%.", "At Sc1, Sc2 and Zn, a coarser mesh of k-points may change the gradient by up to a quarter, or by 0.04 × 10²¹ V/m² where it is small.", "Where the asymmetry is near 1, Vzz's sign and axis say little.", "The remaining notes are on the crystal's structure and ground state.", "The crystal lies 42 meV per atom above another structure of this formula, one from OQMD in space group P6_3mc.", "The magnetic order is undecided, since the lowest states are too close to rank with confidence. DFT often gives a metal weak moments that the real one lacks, so this one's may not be real."]}, "run_times": {"this_property": ["r²SCAN single point with electric field gradients, 2 runs (6 atoms, spin-polarised): 82 s (1,536 k-points) and 1.8 min (3,456 k-points) on 16 vCPUs (Intel Xeon).", "r²SCAN single point (6 atoms, 768 k-points, spin-polarised): 4.1 min on 4 vCPUs (Intel Xeon).", "Together these used 66 vCPU-minutes."]}}